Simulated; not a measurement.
{"formula": "C17H14Cl2O3", "space_group": "P-1", "property": "spin–orbit splittings at the band edges", "method": {"name": "r²SCAN with spin–orbit coupling", "program": "dft", "known_error": "In our tests on 11 semiconductors with no atom heavier than tellurium, r²SCAN's split-off energies were typically 5% under the measured ones (in Carrier and Wei, arXiv:cond-mat/0403409), while its gaps are usually too narrow, and its spin splittings have had only one test against measurement (Sakano et al., arXiv:1205.3005)."}, "notes": ["The bands, and so the gap, were made self-consistent with spin–orbit coupling, with no atom moved.", "The crystal has an inversion, which with time reversal keeps every level twofold, so no band's spins are split.", "Coordinates of k are in the reciprocal axes of the conventional cell.", "The remaining notes are on the crystal's structure and ground state.", "In a crystal of molecules, the gap in r²SCAN+rVV10 was typically 35 to 45% narrower than by G₀W₀ in our tests."], "structure": {"cell": {"a": 3.757, "b": 12.13, "c": 16.697, "alpha": 70.47, "beta": 84.27, "gamma": 86.93}, "sites": [["C", "2i", 0.0149, 0.3255, 0.3124], ["C", "2i", 0.0191, 0.1703, 0.0661], ["C", "2i", 0.0345, 0.3189, 0.3964], ["C", "2i", 0.0536, 0.9605, 0.14], ["C", "2i", 0.1133, 0.4288, 0.2488], ["C", "2i", 0.1378, 0.7438, 0.201], ["C", "2i", 0.1322, 0.0587, 0.0684], ["C", "2i", 0.1453, 0.0231, 0.7884], ["C", "2i", 0.1556, 0.4109, 0.4175], ["C", "2i", 0.1774, 0.8142, 0.8633], ["C", "2i", 0.1867, 0.8479, 0.1383], ["C", "2i", 0.2205, 0.5262, 0.2664], ["C", "2i", 0.2178, 0.6102, 0.9316], ["C", "2i", 0.2439, 0.5139, 0.352], ["C", "2i", 0.2579, 0.9126, 0.7895], ["C", "2i", 0.2896, 0.6356, 0.1918], ["C", "2i", 0.4625, 0.0167, 0.3511], ["H", "2i", 0.0227, 0.2625, 0.7402], ["H", "2i", 0.0725, 0.3986, 0.0564], ["H", "2i", 0.0818, 0.7466, 0.7031], ["H", "2i", 0.084, 0.2439, 0.009], ["H", "2i", 0.0983, 0.4372, 0.1827], ["H", "2i", 0.1786, 0.4032, 0.4831], ["H", "2i", 0.2118, 0.0981, 0.7325], ["H", "2i", 0.2814, 0.0471, 0.0129], ["H", "2i", 0.2991, 0.0279, 0.6194], ["H", "2i", 0.3241, 0.6173, 0.9884], ["H", "2i", 0.3363, 0.5355, 0.9156], ["H", "2i", 0.3466, 0.8466, 0.0807], ["H", "2i", 0.3059, 0.054, 0.3945], ["H", "2i", 0.3036, 0.9537, 0.3367], ["O", "2i", 0.3042, 0.7104, 0.8587], ["O", "2i", 0.4463, 0.8876, 0.7238], ["O", "2i", 0.451, 0.6283, 0.1256], ["Cl", "2i", 0.1014, 0.8075, 0.5217], ["Cl", "2i", 0.3968, 0.6262, 0.3824]], "relaxed_in": "r²SCAN+rVV10", "starting_structure": "a measured one from the Crystallography Open Database"}, "values": {"r²SCAN_gap_without_the_coupling_eV": 2.08, "r²SCAN_gap_with_the_coupling_eV": 2.09, "valence_top_at": "near k = (0.28, 0.5, 0)", "conduction_bottom_at": "zone-boundary point k = (0.5, 0.5, 0)", "valence_spin_splitting_meV": 0, "valence_spin_splitting_coefficient_α_eV_Å": 0, "conduction_spin_splitting_meV": 0, "conduction_spin_splitting_coefficient_α_eV_Å": 0}, "ground_state": {"method": "r²SCAN+rVV10", "program": "dft", "energy_above_hull_meV_per_atom": 257, "magnetic_order": "none"}, "notes_on_the_results": {"notes": ["Without the coupling, neither edge is a threefold level that lies clear of the other bands, so no split-off energy is given."]}, "run_times": {"this_property": ["r²SCAN single point, 2 runs (72 atoms): 6 s (16 k-points) and 64 s (60 k-points) on 16 vCPUs.", "r²SCAN single point with band energies, 2 runs (72 atoms, 16 k-points): 18 s (bands at 45 k-points) and 26 s (bands at 69 k-points) on 16 vCPUs (AMD EPYC).", "r²SCAN+SOC single point with band energies (72 atoms, 16 k-points, with a search for the band edges over many further k-points): 47 s on 16 vCPUs (Intel Xeon).", "Together these used 43 vCPU-minutes."]}}